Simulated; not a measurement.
{"material": "amorphous Ca₀.₆Be₀.₄O₁ on GaN", "family": "amorphous insulators on GaN and silicon carbide", "design": {"channel": "GaN", "host": "Ca", "guest": "Be", "share": 0.4, "nitrogen": 0}, "what": "one periodic stack of amorphous Ca₀.₆Be₀.₄O₁ and GaN(0001), with two interfaces", "formula": "Be26Ca39Ga120H18N120O74", "method": "Quenched from the melt with the learned potential PET-MAD, and partly relaxed in r²SCAN with the channel's inner planes held. The barriers use this stack's line-up, HSE06 edges for the channel, and dielectric-dependent PBE0 edges for the vibrating glass. The channel is two mirrored halves, whose backs are capped with hydrogen and face each other across a gap.", "check_against_measurements": {"summary": "Barriers for holes were compared with 18 photoemission values from three groups, mostly of simple oxides on GaN. A change of insulator within one group's values was 0.63 eV off, against 1.03 eV for predicting no change, but among the metal oxides alone it was hardly better than predicting no change. Barriers for electrons failed the same check (1.6 eV off, no better than no change), and oxynitrides, the interface's own dipole and the other properties are unchecked.", "properties": {"barrier for holes": {"bar": "missed, with an error in a change of 0.63 eV, where 0.5 was allowed and predicting no change gives 1.03", "least_change_taken_as_resolved": "0.65 eV"}}, "failed": {"barrier for electrons": "an error in a change of 1.63 eV, against a bar of 0.50 and 1.60 for predicting no change"}}, "known_limit": "Against 12 measured cases on GaN and SiC, ten of this method's conduction edges were within about 0.8 eV, as often high as low. MgO's was about 3 eV too low, and that of an oxide of Al and Ti 1.5 eV too high. So a change in the barrier for electrons between insulators was no better than predicting none.", "caveats": ["By our own rule, a cell is partly crystallised if its cations' strongest Bragg peak is over half a perfect crystal's. Glassy ones have 0.15 to 0.4 of it, and some lie between.", "The hybrid's gaps of these glasses can miss those of real films by about 2 eV either way. Silica's is 9.9 eV against a measured 8.9 (Afanas'ev and Stesmans, 2000), and MgO's barriers on GaN are 2.3 eV for holes and 0.1 for electrons, against a measured 1.2 and 2.8 (Supardan and colleagues, 2019)."], "quench_ps": 13.8, "partly_crystallised": false, "strongest_bragg_peak_of_the_cations": 0.19, "barriers_ev": {"electrons": 1.46, "holes": 1.141}, "r2scan_gap_at_one_k_point_ev": 1.867, "largest_force_left_ev_angstrom": 0.08, "structure_from_learned_potential": {"lattice_angstrom": [[9.567, 5.524, 0.0], [-9.567, 5.524, 0.0], [0.0, 0.0, 48.28]], "sites_fractional": [["Ga", 0.0002, 0.5009, 0.5813], ["Ga", 0.1728, 0.8252, 0.5824], ["Ga", 0.0012, 0.9975, 0.5808], ["Ga", 0.168, 0.3329, 0.5812], ["Ga", 0.3315, 0.6609, 0.5786], ["Ga", 0.3358, 0.1634, 0.5819], ["Ga", 0.5005, 0.4987, 0.5824], ["Ga", 0.6642, 0.8289, 0.5779], ["Ga", 0.5017, 0.9966, 0.5822], ["Ga", 0.665, 0.3323, 0.5833], ["Ga", 0.826, 0.6636, 0.5814], ["Ga", 0.8356, 0.1637, 0.5835], ["N", 0.165, 0.662, 0.5663], ["N", 0.3341, 0.9968, 0.5688], ["N", 0.1679, 0.1644, 0.5681], ["N", 0.3342, 0.4942, 0.5673], ["N", 0.4976, 0.8313, 0.5668], ["N", 0.4991, 0.331, 0.5688], ["N", 0.6631, 0.6614, 0.5661], ["N", 0.8356, 0.9988, 0.568], ["N", 0.6692, 0.1661, 0.5693], ["N", 0.8315, 0.4983, 0.5688], ["N", 0.0028, 0.8295, 0.5698], ["N", 0.9999, 0.3319, 0.569], ["Ga", 0.166, 0.6662, 0.5267], ["Ga", 0.3334, 0.9995, 0.528], ["Ga", 0.1673, 0.1666, 0.5276], ["Ga", 0.3339, 0.4989, 0.5272], ["Ga", 0.4994, 0.8336, 0.5268], ["Ga", 0.5002, 0.3334, 0.528], ["Ga", 0.666, 0.6652, 0.5267], ["Ga", 0.8341, 0.0008, 0.5274], ["Ga", 0.6672, 0.1669, 0.5284], ["Ga", 0.8328, 0.4995, 0.528], ["Ga", 0.0006, 0.8325, 0.5282], ["Ga", 0.9999, 0.3331, 0.528], ["N", 0.0, 0.5, 0.5141], ["N", 0.1667, 0.8333, 0.5141], ["N", 0.0, 0.0, 0.5141], ["N", 0.1667, 0.3333, 0.5141], ["N", 0.3333, 0.6667, 0.5141], ["N", 0.3333, 0.1667, 0.5141], ["N", 0.5, 0.5, 0.5141], ["N", 0.6667, 0.8333, 0.5141], ["N", 0.5, 0.0, 0.5141], ["N", 0.6667, 0.3333, 0.5141], ["N", 0.8333, 0.6667, 0.5141], ["N", 0.8333, 0.1667, 0.5141], ["Ga", 0.0, 0.5, 0.4735], ["Ga", 0.1667, 0.8333, 0.4735], ["Ga", 0.0, 0.0, 0.4735], ["Ga", 0.1667, 0.3333, 0.4735], ["Ga", 0.3333, 0.6667, 0.4735], ["Ga", 0.3333, 0.1667, 0.4735], ["Ga", 0.5, 0.5, 0.4735], ["Ga", 0.6667, 0.8333, 0.4735], ["Ga", 0.5, 0.0, 0.4735], ["Ga", 0.6667, 0.3333, 0.4735], ["Ga", 0.8333, 0.6667, 0.4735], ["Ga", 0.8333, 0.1667, 0.4735], ["N", 0.1667, 0.6667, 0.4603], ["N", 0.3333, 1.0, 0.4603], ["N", 0.1667, 0.1667, 0.4603], ["N", 0.3333, 0.5, 0.4603], ["N", 0.5, 0.8333, 0.4603], ["N", 0.5, 0.3333, 0.4603], ["N", 0.6667, 0.6667, 0.4603], ["N", 0.8333, 1.0, 0.4603], ["N", 0.6667, 0.1667, 0.4603], ["N", 0.8333, 0.5, 0.4603], ["N", 0.0, 0.8333, 0.4603], ["N", 1.0, 0.3333, 0.4603], ["Ga", 0.1667, 0.6667, 0.4198], ["Ga", 0.3333, 1.0, 0.4198], ["Ga", 0.1667, 0.1667, 0.4198], ["Ga", 0.3333, 0.5, 0.4198], ["Ga", 0.5, 0.8333, 0.4198], ["Ga", 0.5, 0.3333, 0.4198], ["Ga", 0.6667, 0.6667, 0.4198], ["Ga", 0.8333, 1.0, 0.4198], ["Ga", 0.6667, 0.1667, 0.4198], ["Ga", 0.8333, 0.5, 0.4198], ["Ga", 0.0, 0.8333, 0.4198], ["Ga", 1.0, 0.3333, 0.4198], ["N", 0.0, 0.5, 0.4065], ["N", 0.1667, 0.8333, 0.4065], ["N", 0.0, 0.0, 0.4065], ["N", 0.1667, 0.3333, 0.4065], ["N", 0.3333, 0.6667, 0.4065], ["N", 0.3333, 0.1667, 0.4065], ["N", 0.5, 0.5, 0.4065], ["N", 0.6667, 0.8333, 0.4065], ["N", 0.5, 0.0, 0.4065], ["N", 0.6667, 0.3333, 0.4065], ["N", 0.8333, 0.6667, 0.4065], ["N", 0.8333, 0.1667, 0.4065], ["Ga", 0.0, 0.5, 0.366], ["Ga", 0.1667, 0.8333, 0.366], ["Ga", 0.0, 0.0, 0.366], ["Ga", 0.1667, 0.3333, 0.366], ["Ga", 0.3333, 0.6667, 0.366], ["Ga", 0.3333, 0.1667, 0.366], ["Ga", 0.5, 0.5, 0.366], ["Ga", 0.6667, 0.8333, 0.366], ["Ga", 0.5, 0.0, 0.366], ["Ga", 0.6667, 0.3333, 0.366], ["Ga", 0.8333, 0.6667, 0.366], ["Ga", 0.8333, 0.1667, 0.366], ["N", 0.1667, 0.6667, 0.3527], ["N", 0.3333, 1.0, 0.3527], ["N", 0.1667, 0.1667, 0.3527], ["N", 0.3333, 0.5, 0.3527], ["N", 0.5, 0.8333, 0.3527], ["N", 0.5, 0.3333, 0.3527], ["N", 0.6667, 0.6667, 0.3527], ["N", 0.8333, 1.0, 0.3527], ["N", 0.6667, 0.1667, 0.3527], ["N", 0.8333, 0.5, 0.3527], ["N", 0.0, 0.8333, 0.3527], ["N", 1.0, 0.3333, 0.3527], ["H", 0.3333, 1.0, 0.3316], ["H", 0.1667, 0.1667, 0.3316], ["H", 0.3333, 0.5, 0.3316], ["H", 0.5, 0.8333, 0.3316], ["H", 0.6667, 0.6667, 0.3316], ["H", 0.6667, 0.1667, 0.3316], ["H", 0.8333, 0.5, 0.3316], ["H", 0.0, 0.8333, 0.3316], ["H", 1.0, 0.3333, 0.3316], ["Ga", 0.0005, 0.507, 0.0005], ["Ga", 0.1677, 0.8339, 0.0032], ["Ga", 0.0093, 0.0056, 0.9992], ["Ga", 0.173, 0.3405, 0.9995], ["Ga", 0.3371, 0.668, 0.0007], ["Ga", 0.3373, 0.1669, 0.9993], ["Ga", 0.5017, 0.5006, 0.9986], ["Ga", 0.6783, 0.8422, 0.0011], ["Ga", 0.5034, 0.0004, 0.0002], ["Ga", 0.6712, 0.3399, 0.0001], ["Ga", 0.8331, 0.6725, 0.0019], ["Ga", 0.8394, 0.1706, 0.999], ["N", 0.171, 0.6686, 0.0137], ["N", 0.3359, 0.9998, 0.0141], ["N", 0.1735, 0.1731, 0.0127], ["N", 0.3386, 0.5041, 0.0141], ["N", 0.506, 0.8357, 0.0128], ["N", 0.5022, 0.3352, 0.0126], ["N", 0.6653, 0.6687, 0.0134], ["N", 0.8444, 0.0076, 0.0138], ["N", 0.6693, 0.1694, 0.0123], ["N", 0.8354, 0.506, 0.0146], ["N", 0.0018, 0.8356, 0.014], ["N", 0.0035, 0.3402, 0.0122], ["Ga", 0.1672, 0.6662, 0.0542], ["Ga", 0.3343, 0.0008, 0.0542], ["Ga", 0.1678, 0.1677, 0.0533], ["Ga", 0.3343, 0.5001, 0.0538], ["Ga", 0.5008, 0.8335, 0.0537], ["Ga", 0.5002, 0.3338, 0.0533], ["Ga", 0.6655, 0.6662, 0.0538], ["Ga", 0.8354, 0.0015, 0.0538], ["Ga", 0.6673, 0.1672, 0.0533], ["Ga", 0.8335, 0.5005, 0.0544], ["Ga", 0.9998, 0.8339, 0.0543], ["Ga", 0.0006, 0.334, 0.0532], ["N", 0.0, 0.5, 0.067], ["N", 0.1667, 0.8333, 0.067], ["N", 0.0, 0.0, 0.067], ["N", 0.1667, 0.3333, 0.067], ["N", 0.3333, 0.6667, 0.067], ["N", 0.3333, 0.1667, 0.067], ["N", 0.5, 0.5, 0.067], ["N", 0.6667, 0.8333, 0.067], ["N", 0.5, 0.0, 0.067], ["N", 0.6667, 0.3333, 0.067], ["N", 0.8333, 0.6667, 0.067], ["N", 0.8333, 0.1667, 0.067], ["Ga", 0.0, 0.5, 0.1076], ["Ga", 0.1667, 0.8333, 0.1076], ["Ga", 0.0, 0.0, 0.1076], ["Ga", 0.1667, 0.3333, 0.1076], ["Ga", 0.3333, 0.6667, 0.1076], ["Ga", 0.3333, 0.1667, 0.1076], ["Ga", 0.5, 0.5, 0.1076], ["Ga", 0.6667, 0.8333, 0.1076], ["Ga", 0.5, 0.0, 0.1076], ["Ga", 0.6667, 0.3333, 0.1076], ["Ga", 0.8333, 0.6667, 0.1076], ["Ga", 0.8333, 0.1667, 0.1076], ["N", 0.1667, 0.6667, 0.1208], ["N", 0.3333, 1.0, 0.1208], ["N", 0.1667, 0.1667, 0.1208], ["N", 0.3333, 0.5, 0.1208], ["N", 0.5, 0.8333, 0.1208], ["N", 0.5, 0.3333, 0.1208], ["N", 0.6667, 0.6667, 0.1208], ["N", 0.8333, 1.0, 0.1208], ["N", 0.6667, 0.1667, 0.1208], ["N", 0.8333, 0.5, 0.1208], ["N", 0.0, 0.8333, 0.1208], ["N", 1.0, 0.3333, 0.1208], ["Ga", 0.1667, 0.6667, 0.1614], ["Ga", 0.3333, 1.0, 0.1614], ["Ga", 0.1667, 0.1667, 0.1614], ["Ga", 0.3333, 0.5, 0.1614], ["Ga", 0.5, 0.8333, 0.1614], ["Ga", 0.5, 0.3333, 0.1614], ["Ga", 0.6667, 0.6667, 0.1614], ["Ga", 0.8333, 1.0, 0.1614], ["Ga", 0.6667, 0.1667, 0.1614], ["Ga", 0.8333, 0.5, 0.1614], ["Ga", 0.0, 0.8333, 0.1614], ["Ga", 1.0, 0.3333, 0.1614], ["N", 0.0, 0.5, 0.1746], ["N", 0.1667, 0.8333, 0.1746], ["N", 0.0, 0.0, 0.1746], ["N", 0.1667, 0.3333, 0.1746], ["N", 0.3333, 0.6667, 0.1746], ["N", 0.3333, 0.1667, 0.1746], ["N", 0.5, 0.5, 0.1746], ["N", 0.6667, 0.8333, 0.1746], ["N", 0.5, 0.0, 0.1746], ["N", 0.6667, 0.3333, 0.1746], ["N", 0.8333, 0.6667, 0.1746], ["N", 0.8333, 0.1667, 0.1746], ["Ga", 0.0, 0.5, 0.2152], ["Ga", 0.1667, 0.8333, 0.2152], ["Ga", 0.0, 0.0, 0.2152], ["Ga", 0.1667, 0.3333, 0.2152], ["Ga", 0.3333, 0.6667, 0.2152], ["Ga", 0.3333, 0.1667, 0.2152], ["Ga", 0.5, 0.5, 0.2152], ["Ga", 0.6667, 0.8333, 0.2152], ["Ga", 0.5, 0.0, 0.2152], ["Ga", 0.6667, 0.3333, 0.2152], ["Ga", 0.8333, 0.6667, 0.2152], ["Ga", 0.8333, 0.1667, 0.2152], ["N", 0.1667, 0.6667, 0.2284], ["N", 0.3333, 1.0, 0.2284], ["N", 0.1667, 0.1667, 0.2284], ["N", 0.3333, 0.5, 0.2284], ["N", 0.5, 0.8333, 0.2284], ["N", 0.5, 0.3333, 0.2284], ["N", 0.6667, 0.6667, 0.2284], ["N", 0.8333, 1.0, 0.2284], ["N", 0.6667, 0.1667, 0.2284], ["N", 0.8333, 0.5, 0.2284], ["N", 0.0, 0.8333, 0.2284], ["N", 1.0, 0.3333, 0.2284], ["H", 0.3333, 1.0, 0.2496], ["H", 0.1667, 0.1667, 0.2496], ["H", 0.3333, 0.5, 0.2496], ["H", 0.5, 0.8333, 0.2496], ["H", 0.6667, 0.6667, 0.2496], ["H", 0.6667, 0.1667, 0.2496], ["H", 0.8333, 0.5, 0.2496], ["H", 0.0, 0.8333, 0.2496], ["H", 1.0, 0.3333, 0.2496], ["O", 0.8369, 0.1593, 0.9615], ["Be", 0.4914, 0.6811, 0.7521], ["O", 0.9272, 0.2546, 0.891], ["Be", 0.715, 0.6375, 0.6729], ["O", 0.283, 0.2356, 0.7639], ["Be", 0.7283, 0.7346, 0.9492], ["O", 0.7377, 0.3629, 0.829], ["Ca", 0.8257, 0.9607, 0.6422], ["O", 0.3318, 0.6511, 0.9621], ["Ca", 0.4063, 0.2819, 0.9276], ["O", 0.7943, 0.2764, 0.7833], ["Be", 0.053, 0.0264, 0.9275], ["Ca", 0.7579, 0.5958, 0.836], ["O", 0.1708, 0.3058, 0.62], ["Be", 0.1715, 0.1645, 0.621], ["Ca", 0.0735, 0.2787, 0.9252], ["Be", 0.1229, 0.6828, 0.9496], ["O", 0.1936, 0.9099, 0.7843], ["O", 0.1816, 0.84, 0.9623], ["Ca", 0.8103, 0.8146, 0.8864], ["O", 0.649, 0.7068, 0.9218], ["O", 0.0503, 0.9923, 0.9631], ["Ca", 0.3695, 0.7888, 0.7946], ["O", 0.7993, 0.6735, 0.619], ["Be", 0.5302, 0.0465, 0.6935], ["Ca", 0.9919, 0.4106, 0.7593], ["O", 0.4417, 0.6259, 0.7226], ["Ca", 0.3023, 0.3843, 0.7232], ["Be", 0.4284, 0.2515, 0.7629], ["O", 0.0552, 0.9995, 0.7283], ["O", 0.7111, 0.3811, 0.963], ["O", 0.352, 0.5521, 0.8097], ["Be", 0.1957, 0.489, 0.7987], ["O", 0.8382, 0.3225, 0.6738], ["O", 0.93, 0.0383, 0.8038], ["Ca", 0.767, 0.8263, 0.7716], ["Ca", 0.1298, 0.0693, 0.869], ["O", 0.8445, 0.1568, 0.622], ["Ca", 0.6472, 0.0636, 0.7644], ["O", 0.53, 0.8258, 0.7621], ["Be", 0.8133, 0.2907, 0.8146], ["O", 0.8736, 0.2208, 0.8343], ["Ca", 0.6802, 0.3293, 0.7074], ["O", 0.3599, 0.5568, 0.919], ["O", 0.473, 0.8947, 0.6824], ["O", 0.5143, 0.5214, 0.6209], ["O", 0.1846, 0.7949, 0.6207], ["Ca", 0.2754, 0.2897, 0.8114], ["Be", 0.271, 0.6158, 0.931], ["Be", 0.8314, 0.531, 0.9591], ["Ca", 0.5205, 0.1611, 0.8254], ["Ca", 0.6707, 0.1704, 0.6426], ["Ca", 0.8708, 0.1922, 0.7076], ["O", 0.4795, 0.4956, 0.9604], ["Be", 0.2992, 0.0484, 0.7963], ["O", 0.5548, 0.6068, 0.77], ["Ca", 0.4596, 0.5525, 0.8544], ["O", 0.6318, 0.1002, 0.7183], ["Be", 0.8395, 0.0812, 0.8992], ["O", 0.2014, 0.373, 0.9623], ["O", 0.6082, 0.2867, 0.9023], ["O", 0.8146, 0.6664, 0.9625], ["Ca", 0.6356, 0.855, 0.7063], ["O", 0.8262, 0.0242, 0.7429], ["O", 0.0297, 0.8668, 0.9193], ["Ca", 0.4805, 0.7987, 0.6402], ["O", 0.5017, 0.9874, 0.6202], ["Ca", 0.6629, 0.186, 0.938], ["Ca", 0.2819, 0.7013, 0.7027], ["O", 0.0783, 0.3204, 0.7294], ["O", 0.8612, 0.6979, 0.7953], ["O", 0.5187, 0.4556, 0.8178], ["Be", 0.8932, 0.9547, 0.7217], ["O", 0.636, 0.4824, 0.6831], ["O", 0.9961, 0.8303, 0.859], ["O", 0.5181, 0.4656, 0.8954], ["Be", 0.9979, 0.2024, 0.8174], ["O", 0.309, 0.1572, 0.621], ["Ca", 0.0458, 0.151, 0.7612], ["O", 0.1756, 0.7779, 0.7302], ["Ca", 0.7265, 0.959, 0.833], ["O", 0.3059, 0.6356, 0.6158], ["Be", 0.8021, 0.0242, 0.9437], ["O", 0.6546, 0.3348, 0.6214], ["Be", 0.1759, 0.6404, 0.6303], ["Be", 0.6451, 0.4382, 0.8943], ["Be", 0.3398, 0.9848, 0.9594], ["Be", 0.0643, 0.8752, 0.9499], ["Ca", 0.038, 0.6952, 0.7685], ["Be", 0.345, 0.5037, 0.9541], ["Ca", 0.2545, 0.9977, 0.7395], ["Ca", 0.8298, 0.5027, 0.6461], ["Ca", 0.0155, 0.822, 0.6387], ["Ca", 0.1175, 0.102, 0.6853], ["O", 0.8777, 0.0127, 0.6883], ["O", 0.0143, 0.5197, 0.6197], ["Ca", 0.0242, 0.7056, 0.891], ["O", 0.8586, 0.5122, 0.7427], ["O", 0.8713, 0.6902, 0.671], ["O", 0.3605, 0.1312, 0.9627], ["O", 0.4745, 0.9756, 0.9614], ["Be", 0.4852, 0.5458, 0.7978], ["O", 0.6398, 0.7169, 0.6625], ["O", 0.9207, 0.0419, 0.9235], ["Ca", 0.7116, 0.4343, 0.7789], ["O", 0.4438, 0.1402, 0.7808], ["Ca", 0.4796, 0.326, 0.652], ["O", 0.989, 0.5653, 0.9638], ["O", 0.5079, 0.1534, 0.6765], ["O", 0.0966, 0.3269, 0.7956], ["O", 0.2789, 0.0939, 0.8259], ["Ca", 0.9914, 0.7723, 0.7078], ["Ca", 0.5324, 0.8262, 0.9359], ["Ca", 0.6344, 0.5636, 0.7268], ["O", 0.6617, 0.733, 0.8497], ["O", 0.185, 0.1563, 0.9128], ["Ca", 0.3328, 0.9858, 0.6483], ["Ca", 0.0286, 0.9007, 0.8152], ["O", 0.7963, 0.5403, 0.8834], ["O", 0.7182, 0.8621, 0.9633], ["O", 0.791, 0.7871, 0.7259], ["O", 0.6551, 0.8105, 0.6154], ["Ca", 0.7933, 0.3317, 0.8725], ["O", 0.2932, 0.3201, 0.6787], ["O", 0.1506, 0.5892, 0.7873], ["O", 0.0296, 0.0211, 0.6207], ["O", 0.1993, 0.5941, 0.6619], ["Ca", 0.014, 0.3533, 0.6451], ["Be", 0.9547, 0.1948, 0.8614], ["Ca", 0.3288, 0.4877, 0.647], ["O", 0.5438, 0.3468, 0.7436], ["Be", 0.514, 0.5703, 0.9158], ["O", 0.543, 0.9773, 0.8169], ["O", 0.153, 0.932, 0.676], ["O", 0.867, 0.0284, 0.8704], ["Be", 0.652, 0.6726, 0.628], ["O", 0.171, 0.6602, 0.9213], ["O", 0.0999, 0.2277, 0.8458], ["O", 0.6959, 0.0196, 0.9173]]}, "structure_after_r2scan": {"lattice_angstrom": [[9.567, 5.524, 0.0], [-9.567, 5.524, 0.0], [0.0, 0.0, 48.28]], "sites_fractional": [["Ga", 0.9973, 0.5004, 0.5812], ["Ga", 0.1695, 0.8247, 0.5825], ["Ga", 0.9983, 0.9976, 0.5808], ["Ga", 0.1653, 0.3328, 0.5811], ["Ga", 0.329, 0.6609, 0.5788], ["Ga", 0.332, 0.163, 0.5819], ["Ga", 0.4974, 0.4981, 0.5819], ["Ga", 0.661, 0.8286, 0.5779], ["Ga", 0.4984, 0.9961, 0.5823], ["Ga", 0.6619, 0.3319, 0.583], ["Ga", 0.8228, 0.6635, 0.5812], ["Ga", 0.8325, 0.1633, 0.5835], ["N", 0.1627, 0.6619, 0.5663], ["N", 0.3311, 0.9966, 0.5689], ["N", 0.165, 0.1643, 0.568], ["N", 0.3313, 0.4945, 0.5673], ["N", 0.4948, 0.8312, 0.5668], ["N", 0.496, 0.3302, 0.5686], ["N", 0.6603, 0.6614, 0.5659], ["N", 0.8328, 0.9985, 0.568], ["N", 0.6664, 0.1656, 0.5693], ["N", 0.8289, 0.4983, 0.5687], ["N", 0.0002, 0.8297, 0.5698], ["N", 0.9973, 0.3315, 0.5689], ["Ga", 0.1658, 0.6662, 0.5269], ["Ga", 0.3331, 0.9995, 0.5281], ["Ga", 0.167, 0.1667, 0.5276], ["Ga", 0.3336, 0.499, 0.5272], ["Ga", 0.4989, 0.8336, 0.5269], ["Ga", 0.4997, 0.3332, 0.528], ["Ga", 0.6657, 0.6653, 0.5266], ["Ga", 0.8339, 0.0009, 0.5275], ["Ga", 0.6669, 0.1667, 0.5285], ["Ga", 0.8325, 0.4995, 0.528], ["Ga", 0.0004, 0.8326, 0.5283], ["Ga", 0.9995, 0.3331, 0.5281], ["N", 0.0, 0.5, 0.5141], ["N", 0.1667, 0.8333, 0.5141], ["N", 0.0, 0.0, 0.5141], ["N", 0.1667, 0.3333, 0.5141], ["N", 0.3333, 0.6667, 0.5141], ["N", 0.3333, 0.1667, 0.5141], ["N", 0.5, 0.5, 0.5141], ["N", 0.6667, 0.8333, 0.5141], ["N", 0.5, 0.0, 0.5141], ["N", 0.6667, 0.3333, 0.5141], ["N", 0.8333, 0.6667, 0.5141], ["N", 0.8333, 0.1667, 0.5141], ["Ga", 0.0, 0.5, 0.4735], ["Ga", 0.1667, 0.8333, 0.4735], ["Ga", 0.0, 0.0, 0.4735], ["Ga", 0.1667, 0.3333, 0.4735], ["Ga", 0.3333, 0.6667, 0.4735], ["Ga", 0.3333, 0.1667, 0.4735], ["Ga", 0.5, 0.5, 0.4735], ["Ga", 0.6667, 0.8333, 0.4735], ["Ga", 0.5, 0.0, 0.4735], ["Ga", 0.6667, 0.3333, 0.4735], ["Ga", 0.8333, 0.6667, 0.4735], ["Ga", 0.8333, 0.1667, 0.4735], ["N", 0.1667, 0.6667, 0.4603], ["N", 0.3333, 1.0, 0.4603], ["N", 0.1667, 0.1667, 0.4603], ["N", 0.3333, 0.5, 0.4603], ["N", 0.5, 0.8333, 0.4603], ["N", 0.5, 0.3333, 0.4603], ["N", 0.6667, 0.6667, 0.4603], ["N", 0.8333, 1.0, 0.4603], ["N", 0.6667, 0.1667, 0.4603], ["N", 0.8333, 0.5, 0.4603], ["N", 0.0, 0.8333, 0.4603], ["N", 1.0, 0.3333, 0.4603], ["Ga", 0.1667, 0.6667, 0.4198], ["Ga", 0.3333, 1.0, 0.4198], ["Ga", 0.1667, 0.1667, 0.4198], ["Ga", 0.3333, 0.5, 0.4198], ["Ga", 0.5, 0.8333, 0.4198], ["Ga", 0.5, 0.3333, 0.4198], ["Ga", 0.6667, 0.6667, 0.4198], ["Ga", 0.8333, 1.0, 0.4198], ["Ga", 0.6667, 0.1667, 0.4198], ["Ga", 0.8333, 0.5, 0.4198], ["Ga", 0.0, 0.8333, 0.4198], ["Ga", 1.0, 0.3333, 0.4198], ["N", 0.0, 0.5, 0.4065], ["N", 0.1667, 0.8333, 0.4065], ["N", 0.0, 0.0, 0.4065], ["N", 0.1667, 0.3333, 0.4065], ["N", 0.3333, 0.6667, 0.4065], ["N", 0.3333, 0.1667, 0.4065], ["N", 0.5, 0.5, 0.4065], ["N", 0.6667, 0.8333, 0.4065], ["N", 0.5, 0.0, 0.4065], ["N", 0.6667, 0.3333, 0.4065], ["N", 0.8333, 0.6667, 0.4065], ["N", 0.8333, 0.1667, 0.4065], ["Ga", 0.0, 0.5, 0.366], ["Ga", 0.1667, 0.8333, 0.366], ["Ga", 0.0, 0.0, 0.366], ["Ga", 0.1667, 0.3333, 0.366], ["Ga", 0.3333, 0.6667, 0.366], ["Ga", 0.3333, 0.1667, 0.366], ["Ga", 0.5, 0.5, 0.366], ["Ga", 0.6667, 0.8333, 0.366], ["Ga", 0.5, 0.0, 0.366], ["Ga", 0.6667, 0.3333, 0.366], ["Ga", 0.8333, 0.6667, 0.366], ["Ga", 0.8333, 0.1667, 0.366], ["N", 0.1667, 0.6667, 0.3527], ["N", 0.3333, 1.0, 0.3527], ["N", 0.1667, 0.1667, 0.3527], ["N", 0.3333, 0.5, 0.3527], ["N", 0.5, 0.8333, 0.3527], ["N", 0.5, 0.3333, 0.3527], ["N", 0.6667, 0.6667, 0.3527], ["N", 0.8333, 1.0, 0.3527], ["N", 0.6667, 0.1667, 0.3527], ["N", 0.8333, 0.5, 0.3527], ["N", 0.0, 0.8333, 0.3527], ["N", 1.0, 0.3333, 0.3527], ["H", 0.3333, 1.0, 0.3316], ["H", 0.1667, 0.1667, 0.3316], ["H", 0.3333, 0.5, 0.3316], ["H", 0.5, 0.8333, 0.3316], ["H", 0.6667, 0.6667, 0.3316], ["H", 0.6667, 0.1667, 0.3316], ["H", 0.8333, 0.5, 0.3316], ["H", 0.0, 0.8333, 0.3316], ["H", 1.0, 0.3333, 0.3316], ["Ga", 0.9994, 0.5071, 0.0002], ["Ga", 0.1666, 0.8336, 0.0031], ["Ga", 0.0083, 0.0053, 0.9989], ["Ga", 0.1726, 0.34, 0.9989], ["Ga", 0.3347, 0.6671, 0.0006], ["Ga", 0.337, 0.1672, 0.999], ["Ga", 0.5005, 0.5013, 0.9985], ["Ga", 0.6769, 0.8414, 0.001], ["Ga", 0.5027, 0.9995, 0.0002], ["Ga", 0.6708, 0.3393, 0.9996], ["Ga", 0.8316, 0.672, 0.0015], ["Ga", 0.8386, 0.1696, 0.9982], ["N", 0.1694, 0.6685, 0.0137], ["N", 0.3354, 0.9999, 0.0139], ["N", 0.1729, 0.1727, 0.0124], ["N", 0.337, 0.5037, 0.0139], ["N", 0.5044, 0.8345, 0.0127], ["N", 0.5021, 0.3356, 0.0123], ["N", 0.6648, 0.6687, 0.0135], ["N", 0.8434, 0.0072, 0.0135], ["N", 0.6693, 0.1689, 0.012], ["N", 0.8346, 0.5059, 0.0144], ["N", 0.0009, 0.8354, 0.0137], ["N", 0.0028, 0.3398, 0.0116], ["Ga", 0.167, 0.6662, 0.0542], ["Ga", 0.3342, 0.0009, 0.0542], ["Ga", 0.1677, 0.1678, 0.0531], ["Ga", 0.3339, 0.5, 0.0537], ["Ga", 0.5005, 0.8333, 0.0537], ["Ga", 0.5002, 0.3339, 0.0531], ["Ga", 0.6654, 0.6662, 0.0538], ["Ga", 0.8354, 0.0016, 0.0537], ["Ga", 0.6674, 0.1673, 0.0531], ["Ga", 0.8334, 0.5006, 0.0542], ["Ga", 0.9994, 0.8338, 0.0542], ["Ga", 0.0005, 0.334, 0.0529], ["N", 0.0, 0.5, 0.067], ["N", 0.1667, 0.8333, 0.067], ["N", 0.0, 0.0, 0.067], ["N", 0.1667, 0.3333, 0.067], ["N", 0.3333, 0.6667, 0.067], ["N", 0.3333, 0.1667, 0.067], ["N", 0.5, 0.5, 0.067], ["N", 0.6667, 0.8333, 0.067], ["N", 0.5, 0.0, 0.067], ["N", 0.6667, 0.3333, 0.067], ["N", 0.8333, 0.6667, 0.067], ["N", 0.8333, 0.1667, 0.067], ["Ga", 0.0, 0.5, 0.1076], ["Ga", 0.1667, 0.8333, 0.1076], ["Ga", 0.0, 0.0, 0.1076], ["Ga", 0.1667, 0.3333, 0.1076], ["Ga", 0.3333, 0.6667, 0.1076], ["Ga", 0.3333, 0.1667, 0.1076], ["Ga", 0.5, 0.5, 0.1076], ["Ga", 0.6667, 0.8333, 0.1076], ["Ga", 0.5, 0.0, 0.1076], ["Ga", 0.6667, 0.3333, 0.1076], ["Ga", 0.8333, 0.6667, 0.1076], ["Ga", 0.8333, 0.1667, 0.1076], ["N", 0.1667, 0.6667, 0.1208], ["N", 0.3333, 1.0, 0.1208], ["N", 0.1667, 0.1667, 0.1208], ["N", 0.3333, 0.5, 0.1208], ["N", 0.5, 0.8333, 0.1208], ["N", 0.5, 0.3333, 0.1208], ["N", 0.6667, 0.6667, 0.1208], ["N", 0.8333, 1.0, 0.1208], ["N", 0.6667, 0.1667, 0.1208], ["N", 0.8333, 0.5, 0.1208], ["N", 0.0, 0.8333, 0.1208], ["N", 1.0, 0.3333, 0.1208], ["Ga", 0.1667, 0.6667, 0.1614], ["Ga", 0.3333, 1.0, 0.1614], ["Ga", 0.1667, 0.1667, 0.1614], ["Ga", 0.3333, 0.5, 0.1614], ["Ga", 0.5, 0.8333, 0.1614], ["Ga", 0.5, 0.3333, 0.1614], ["Ga", 0.6667, 0.6667, 0.1614], ["Ga", 0.8333, 1.0, 0.1614], ["Ga", 0.6667, 0.1667, 0.1614], ["Ga", 0.8333, 0.5, 0.1614], ["Ga", 0.0, 0.8333, 0.1614], ["Ga", 1.0, 0.3333, 0.1614], ["N", 0.0, 0.5, 0.1746], ["N", 0.1667, 0.8333, 0.1746], ["N", 0.0, 0.0, 0.1746], ["N", 0.1667, 0.3333, 0.1746], ["N", 0.3333, 0.6667, 0.1746], ["N", 0.3333, 0.1667, 0.1746], ["N", 0.5, 0.5, 0.1746], ["N", 0.6667, 0.8333, 0.1746], ["N", 0.5, 0.0, 0.1746], ["N", 0.6667, 0.3333, 0.1746], ["N", 0.8333, 0.6667, 0.1746], ["N", 0.8333, 0.1667, 0.1746], ["Ga", 0.0, 0.5, 0.2152], ["Ga", 0.1667, 0.8333, 0.2152], ["Ga", 0.0, 0.0, 0.2152], ["Ga", 0.1667, 0.3333, 0.2152], ["Ga", 0.3333, 0.6667, 0.2152], ["Ga", 0.3333, 0.1667, 0.2152], ["Ga", 0.5, 0.5, 0.2152], ["Ga", 0.6667, 0.8333, 0.2152], ["Ga", 0.5, 0.0, 0.2152], ["Ga", 0.6667, 0.3333, 0.2152], ["Ga", 0.8333, 0.6667, 0.2152], ["Ga", 0.8333, 0.1667, 0.2152], ["N", 0.1667, 0.6667, 0.2284], ["N", 0.3333, 1.0, 0.2284], ["N", 0.1667, 0.1667, 0.2284], ["N", 0.3333, 0.5, 0.2284], ["N", 0.5, 0.8333, 0.2284], ["N", 0.5, 0.3333, 0.2284], ["N", 0.6667, 0.6667, 0.2284], ["N", 0.8333, 1.0, 0.2284], ["N", 0.6667, 0.1667, 0.2284], ["N", 0.8333, 0.5, 0.2284], ["N", 0.0, 0.8333, 0.2284], ["N", 1.0, 0.3333, 0.2284], ["H", 0.3333, 1.0, 0.2496], ["H", 0.1667, 0.1667, 0.2496], ["H", 0.3333, 0.5, 0.2496], ["H", 0.5, 0.8333, 0.2496], ["H", 0.6667, 0.6667, 0.2496], ["H", 0.6667, 0.1667, 0.2496], ["H", 0.8333, 0.5, 0.2496], ["H", 0.0, 0.8333, 0.2496], ["H", 1.0, 0.3333, 0.2496], ["O", 0.8378, 0.156, 0.9605], ["Be", 0.4602, 0.6783, 0.7525], ["O", 0.9123, 0.2437, 0.8915], ["Be", 0.7036, 0.6371, 0.673], ["O", 0.2616, 0.2231, 0.763], ["Be", 0.7225, 0.73, 0.9491], ["O", 0.7235, 0.3589, 0.8293], ["Ca", 0.8162, 0.9579, 0.6427], ["O", 0.3209, 0.6466, 0.9619], ["Ca", 0.3889, 0.2809, 0.9279], ["O", 0.7765, 0.2693, 0.7838], ["Be", 0.044, 0.022, 0.9271], ["Ca", 0.7421, 0.5874, 0.8354], ["O", 0.1663, 0.3066, 0.6198], ["Be", 0.1654, 0.1648, 0.6216], ["Ca", 0.0474, 0.2638, 0.928], ["Be", 0.1214, 0.6835, 0.9493], ["O", 0.1868, 0.8997, 0.7856], ["O", 0.1818, 0.841, 0.9623], ["Ca", 0.7973, 0.8073, 0.8852], ["O", 0.6464, 0.7044, 0.9213], ["O", 0.046, 0.9926, 0.9626], ["Ca", 0.3433, 0.7908, 0.7945], ["O", 0.7932, 0.6734, 0.6185], ["Be", 0.5156, 0.05, 0.6937], ["Ca", 0.975, 0.401, 0.7605], ["O", 0.4133, 0.6166, 0.723], ["Ca", 0.276, 0.3757, 0.7236], ["Be", 0.4113, 0.2484, 0.7626], ["O", 0.0293, 0.9856, 0.7294], ["O", 0.7115, 0.3778, 0.9625], ["O", 0.3309, 0.5393, 0.8114], ["Be", 0.1773, 0.481, 0.8], ["O", 0.8287, 0.3225, 0.6738], ["O", 0.9122, 0.0295, 0.8037], ["Ca", 0.7541, 0.8163, 0.7714], ["Ca", 0.1164, 0.0653, 0.8695], ["O", 0.8379, 0.1562, 0.622], ["Ca", 0.6208, 0.06, 0.7657], ["O", 0.4889, 0.8246, 0.7588], ["Be", 0.796, 0.2837, 0.815], ["O", 0.857, 0.2137, 0.8345], ["Ca", 0.6711, 0.3345, 0.7082], ["O", 0.3606, 0.5631, 0.9186], ["O", 0.456, 0.897, 0.6826], ["O", 0.5073, 0.5182, 0.6202], ["O", 0.1768, 0.7935, 0.6207], ["Ca", 0.259, 0.2843, 0.8112], ["Be", 0.2642, 0.6136, 0.9302], ["Be", 0.8289, 0.5293, 0.9589], ["Ca", 0.5065, 0.1614, 0.8261], ["Ca", 0.6634, 0.1703, 0.6428], ["Ca", 0.8526, 0.1885, 0.7079], ["O", 0.4779, 0.5013, 0.9604], ["Be", 0.2878, 0.0434, 0.7967], ["O", 0.5321, 0.6151, 0.771], ["Ca", 0.4446, 0.5449, 0.8549], ["O", 0.6159, 0.0998, 0.7187], ["Be", 0.8248, 0.0709, 0.8989], ["O", 0.2015, 0.3695, 0.9615], ["O", 0.6007, 0.2821, 0.9015], ["O", 0.8087, 0.6619, 0.9622], ["Ca", 0.6102, 0.8671, 0.7116], ["O", 0.8009, 0.0136, 0.743], ["O", 0.0356, 0.8707, 0.9191], ["Ca", 0.4745, 0.7997, 0.6411], ["O", 0.4946, 0.987, 0.6202], ["Ca", 0.6546, 0.1818, 0.9371], ["Ca", 0.2624, 0.6995, 0.7027], ["O", 0.0558, 0.3086, 0.7297], ["O", 0.8467, 0.6925, 0.7946], ["O", 0.5056, 0.4514, 0.8169], ["Be", 0.8692, 0.9459, 0.7213], ["O", 0.6244, 0.4818, 0.683], ["O", 0.9852, 0.8273, 0.8587], ["O", 0.5097, 0.4615, 0.8952], ["Be", 0.9811, 0.1942, 0.8177], ["O", 0.302, 0.1558, 0.6207], ["Ca", 0.022, 0.1397, 0.7616], ["O", 0.1535, 0.7721, 0.7305], ["Ca", 0.708, 0.9523, 0.8327], ["O", 0.3023, 0.6378, 0.6159], ["Be", 0.7912, 0.0136, 0.9434], ["O", 0.6491, 0.3342, 0.6209], ["Be", 0.1692, 0.6388, 0.6303], ["Be", 0.637, 0.434, 0.8944], ["Be", 0.3391, 0.9849, 0.9599], ["Be", 0.0707, 0.8818, 0.9496], ["Ca", 0.0223, 0.6865, 0.7688], ["Be", 0.3416, 0.5061, 0.9541], ["Ca", 0.2339, 0.9904, 0.7403], ["Ca", 0.8217, 0.5025, 0.6461], ["Ca", 0.0084, 0.8221, 0.639], ["Ca", 0.1018, 0.0964, 0.6868], ["O", 0.8628, 0.0099, 0.6889], ["O", 0.0084, 0.5173, 0.6196], ["Ca", 0.0172, 0.7058, 0.8907], ["O", 0.848, 0.5015, 0.7429], ["O", 0.8601, 0.6901, 0.6706], ["O", 0.3581, 0.1308, 0.9622], ["O", 0.4727, 0.9745, 0.9615], ["Be", 0.4673, 0.5443, 0.7986], ["O", 0.6246, 0.7092, 0.6614], ["O", 0.9057, 0.0262, 0.9224], ["Ca", 0.6955, 0.4288, 0.7781], ["O", 0.4302, 0.1394, 0.7807], ["Ca", 0.4712, 0.3244, 0.6517], ["O", 0.9875, 0.5651, 0.9633], ["O", 0.4998, 0.1575, 0.6759], ["O", 0.079, 0.3185, 0.7956], ["O", 0.2645, 0.0895, 0.8259], ["Ca", 0.969, 0.7649, 0.7085], ["Ca", 0.5235, 0.8186, 0.9359], ["Ca", 0.5941, 0.5598, 0.7249], ["O", 0.6453, 0.726, 0.849], ["O", 0.1712, 0.1567, 0.9127], ["Ca", 0.3239, 0.9841, 0.649], ["Ca", 0.0161, 0.8965, 0.8152], ["O", 0.7876, 0.5392, 0.8833], ["O", 0.7114, 0.8579, 0.963], ["O", 0.7638, 0.7778, 0.7249], ["O", 0.6479, 0.8098, 0.6151], ["Ca", 0.7876, 0.3316, 0.8724], ["O", 0.2753, 0.3157, 0.6788], ["O", 0.1332, 0.5814, 0.7882], ["O", 0.0227, 0.0215, 0.6207], ["O", 0.1907, 0.5928, 0.6617], ["Ca", 0.0074, 0.3525, 0.646], ["Be", 0.9376, 0.1851, 0.8615], ["Ca", 0.3251, 0.4898, 0.6474], ["O", 0.5264, 0.35, 0.7437], ["Be", 0.5106, 0.57, 0.9153], ["O", 0.5277, 0.9766, 0.8157], ["O", 0.1418, 0.931, 0.6766], ["O", 0.8475, 0.0188, 0.8699], ["Be", 0.6426, 0.6702, 0.6277], ["O", 0.1668, 0.6617, 0.9206], ["O", 0.0815, 0.2174, 0.8456], ["O", 0.6836, 0.0116, 0.9176]]}, "definitions": "The barrier for holes is the channel's valence edge less the insulator's, and that for electrons is the insulator's conduction edge less the channel's. By our own rule, the glass's valence edge passes over one filled level for every 20 anions, which in oxides usually puts it 0.2 to 0.7 eV under the highest, and with nitrogen can put it further. Its conduction edge passes over up to as many empty levels that are spread over fewer than ten atoms.", "run_times": ["r²SCAN and HSE06 on the channel's crystal (4 atoms): 11 s on 16 vCPUs (Intel Xeon).", "melt, quench and vibrations of the glass with PET-MAD, 6 runs (126 atoms): 2,873 to 4,434 s each on 4 vCPUs (AMD EPYC).", "r²SCAN relaxation of the glass in the DFT code, 6 runs (126 atoms): 297 to 685 s each on 16 vCPUs (Intel Xeon).", "levels of the glass in the DFT code, once with HSE06 and twice with dielectric-dependent PBE0, 6 runs (126 atoms): 255 to 727 s each on 16 vCPUs (Intel Xeon).", "melt and quench of the insulator on the channel with PET-MAD, 10 runs (307 atoms): 1,385 to 1,849 s each on 16 vCPUs (AMD EPYC).", "r²SCAN relaxation of the stack in the DFT code, 10 runs (397 atoms): 502 to 1,401 s each on 16 vCPUs (Intel Xeon)."]}